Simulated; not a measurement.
{"formula": "SrGeO3", "space_group": "Pm-3m", "property": "relaxed structure and ground state", "method": {"name": "r²SCAN", "program": "dft", "in_general": "The crystal is relaxed with density functional theory in a plane-wave PAW code, using r²SCAN, a meta-GGA functional, with spin. DFT starts from a learned potential's guess (PET-MAD or PET-OMat) where that lies near the starting structure, and from the starting structure too where the guess goes far. A few collinear magnetic orders are tried wherever a moment survives, and the relaxation keeps the starting symmetry unless such an order lowers it. All this is at 0 K, for perfectly ordered crystals, without zero-point energy, spin–orbit coupling, a Hubbard U or long-range dispersion forces."}, "structure": {"cell": {"a": 3.803}, "sites": [["Sr", "1a", 0, 0, 0], ["Ge", "1b", 0.5, 0.5, 0.5], ["O", "3c", 0, 0.5, 0.5]], "relaxed_in": "r²SCAN", "starting_structure": "a measured one from the Crystallography Open Database", "before_relaxation": {"space_group": "Pm-3m", "cell": {"a": 3.797}, "sites": [["Sr", "1a", 0, 0, 0], ["Ge", "1b", 0.5, 0.5, 0.5], ["O", "3c", 0, 0.5, 0.5]]}}, "values": {"volume_Å3_per_atom": 11.0, "density_g_per_cm3": 6.29, "formation_energy_eV_per_atom": -2.437, "cohesive_energy_eV_per_atom": 5.28, "band_gap_eV": 0.95, "least_direct_gap_eV": 1.71, "magnetic_order": "none"}, "measured": ["Measured at 298 K: a = 3.797 Å (Nakatsuka et al., Journal of Mineralogical and Petrological Sciences 113, 280, 2018; COD 1551299). That crystal was made under high pressure. The relaxed volume is 0.5% larger."], "notes_on_the_results": {"notes": ["Relaxed SrGeO₃: space group Pm-3m, 5 atoms in the primitive cell, 11.00 Å³ per atom, 6.29 g/cm³", "Neighbours: Sr has 12 O at 2.69 Å [SrO₁₂ cuboctahedron]. Ge has 6 O at 1.90 Å [GeO₆ octahedron]. O has 2 Ge at 1.90 Å (180° apart) and 4 Sr at 2.69 Å. The shortest Sr–Ge distance is 3.29 Å, Sr–Sr 3.80 Å and Ge–Ge 3.80 Å.", "Formation energy: −2.437 eV per atom, from fcc Sr (space group Fm-3m, ferromagnetic in r²SCAN, unlike the real metal; the moments lower it by about 8 meV per atom), Ge (space group Fd-3m) and O₂ molecules.", "Magnetism: no moments survive from a start with parallel spins.", "Band gap (r²SCAN): 0.95 eV, indirect, from R to Γ. The least direct gap is 1.71 eV, at Γ."]}, "run_times": {"this_calculation": ["The learned potential PET-MAD, first guess at the structure, which DFT may not use (5 atoms): 11 s on 4 vCPUs (Intel Xeon).", "r²SCAN single point, 2 runs (5 atoms): 4 s (256 k-points, spin-polarised) and 9 s (686 k-points) on 4 vCPUs (Intel Xeon).", "r²SCAN relaxation (5 atoms, 500 k-points, 6 steps): 5 s on 4 vCPUs (Intel Xeon 6975P-C).", "r²SCAN single point with band energies, 2 runs (5 atoms, 500 k-points): 3 s (bands at 4 k-points) and 4 s (bands at 85 k-points) on 4 vCPUs (AMD EPYC 9R45).", "Together these used 2.4 vCPU-minutes."]}}